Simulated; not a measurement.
{"formula": "TlNpVBr6", "space_group": "P-31c", "property": "magnetic ground state among collinear orders", "method": {"name": "r²SCAN+U+rVV10 (U = 1 eV on V)", "program": "dft", "known_error": "On oxides and halides with a U in our tests, it told rightly whether a magnet has a net moment or is an antiferromagnet in 158 of 184, missed measured ordered moments by 0.3 μB on average, and gave an order to 10 of 11 that really have none."}, "notes": ["The moments are spins alone, and a site's is that within a sphere whose radius is about 0.4 of its atom's shortest bond.", "The values with spin–orbit coupling rest on a further run, with no atom moved and the spins started along c. All the others leave it out. A small change in an actinide's spin doesn't show that the coupling matters little.", "A partly filled 5f shell has several states in r²SCAN, and a calculation can end in one that is up to 0.1 eV per atom above the lowest, with another gap and another ranking of the magnetic orders.", "The moments on neptunium are the spins alone, without the orbital moment, which opposes the spin and is usually as large or larger. The real moments on neptunium, and their order, may be quite different, or they may vanish.", "r²SCAN puts the filled 5f levels of neptunium too high and the empty ones too low, so the real gap may be much wider than r²SCAN's, as it was by 1.5 to 2 eV in our tests of three dioxides.", "With spin–orbit coupling a gap in r²SCAN+U+rVV10 is usually too narrow, so it needn't be nearer the real one than the gap without."], "caution": "Some of these results are doubtful; see the notes after them.", "structure": {"cell": {"a": 7.175, "c": 13.883}, "sites": [["Tl", "2b", 0, 0, 0], ["Np", "2c", "1/3", "2/3", 0.25], ["V", "2d", "2/3", "1/3", 0.25], ["Br", "12i", 0.025, 0.3804, 0.6357]], "relaxed_in": "r²SCAN+U+rVV10 (U = 1 eV on V)", "starting_structure": "a calculated one from the Alexandria database"}, "values": {"magnetic_order": "antiferromagnetic", "kind_of_order_is_decided_in_this_method": true, "net_moment_μB_per_formula_unit": 0.0, "site_moments_μB": {"Np": [3.76, -3.76], "V": [2.59, -2.59]}, "with_spin_orbit": {"sizes_of_spin_moments_μB": {"Np": 3.63, "V": 2.58}}, "without_it_on_the_same_k_points": {"sizes_of_spin_moments_μB": {"Np": 3.75, "V": 2.59}}, "list_of_orders": [{"order": "the ground state's order (spins opposed in 2/3 of the Np–V pairs at 4.12 Å and half at 7.02 Å)", "energy_meV_per_magnetic_atom": -9.6}, {"order": "spins opposed in 2/3 of the Np–V pairs at 4.12 Å and none at 7.02 Å", "energy_meV_per_magnetic_atom": -9.5}, {"order": "spins opposed in 2/3 of the Np–V pairs at 4.12 Å and all at 7.02 Å", "energy_meV_per_magnetic_atom": -9.4}, {"order": "spins opposed in 1/3 of the Np–V pairs at 4.12 Å and half at 7.02 Å", "energy_meV_per_magnetic_atom": -7.4}, {"order": "parallel spins", "energy_meV_per_magnetic_atom": 0}, {"order": "spins opposed in all of the Np–V pairs at 4.12 Å and none at 7.02 Å", "energy_meV_per_magnetic_atom": 16.7}, {"order": "Np opposed to V (spins opposed in all of the Np–V pairs at 4.12 Å and all at 7.02 Å)", "energy_meV_per_magnetic_atom": 16.9}]}, "ground_state": {"method": "r²SCAN+U+rVV10", "program": "dft", "energy_above_hull_meV_per_atom": 76}, "notes_on_the_results": {"notes": ["By their coarse meshes of k-points, the list's energies can be several meV off.", "Spins are opposed in 2/3 of the Np–V pairs at 4.14 Å.", "This is the lowest state found from 18 collinear starts. The list's distances and energies, per Np or V atom, are from rougher runs with fewer k-points, on the structure relaxed from parallel spins. With the two compared states relaxed and with the full k-points, this state lies 20 meV per Np or V atom below parallel spins. The list leaves out further states, from −7.4 up.", "In its magnetic order, a distortion strains the crystal by up to 1.1% and shifts atoms by up to 0.06 Å, which is averaged out in the structure that is given.", "The ground state's band edges weren't searched for again with spin–orbit coupling, so its gap with that may be too wide."]}}